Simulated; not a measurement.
{"material": "amorphous SiO₂/largely crystalline HfO₂ with an oxide layer of 50% Ba and 50% La", "family": "dipole layers between amorphous silica and largely crystalline hafnia", "design": {"dopant": "Ba", "codopant": "La", "share": 50}, "added_cations_1e14_per_cm2": {"Ba": 3.63, "La": 3.63}, "method": "Learned potentials made this structure. NEP89 quenched the two films, and PET-MAD relaxed them, and then, with every mass set to 25 u, melted the middle of the stack at 5000 K, held it at 3200 K for 4.5 ps, cooled it to 1400 K in 9 ps and then to 100 K, and relaxed it. r²SCAN at 500 eV (PAW, Γ point, dipole correction) then relaxed it for up to 12 steps, towards 0.12 eV/Å. Atoms tagged 0 stayed where the potentials put them, and those tagged 2 moved as one body. The undoped stacks' and crystalline oxides' values were calculated beforehand in the DFT code, with the same PAW files. A threshold shift is the vacuum step of a blank, which is the same stack with a layer of HfO₂, less this stack's.", "check_against_measurements": "This method missed its check: for six elements, differences between mean shifts were 0.32 V off, where 0.25 was allowed and predicting no change gives 0.44. That supports a large change's direction, and not its size. The other quantities are unchecked. No measured shift was compared for Ba.", "limits": "There is no silicon channel, gate metal or fixed charge, and the layer was put at the interface by hand. The potentials have no explicit long-range electrostatics. PET-MAD's energies favour large dipoles more than r²SCAN's do, so it probably exaggerates differences between layers. The slab's free faces can set its gap. The melt's height is fixed by an assumed volume for each oxide, which the added thickness mostly repeats.", "note": "This is one small glass. Its step scatters from glass to glass by 0.6 to 1.2 V, depending on the layer, so only the mean of many is a prediction. A state's shares are as the DFT code divides it among the atoms, and another division would give other shares.", "zero_of_the_shifts": "The blank only adds HfO₂ to HfO₂, which should shift nothing, yet its vacuum step lies 0.26 ± 0.05 V from that of the stack with no layer, for an unknown cause. So the zero of these shifts is unsure by about that much, and those from the blank were mostly more negative than the measured ones.", "threshold_shift_of_all_cells_V": {"mean": -1.017, "standard_error": 0.071, "cells": 128, "mean_from_the_stack_with_no_layer": -0.752}, "r2SCAN": {"vacuum_step_hafnia_less_silica_eV": 0.168, "slab_gap_eV": 3.164, "highest_filled_state_shares": {"O": 0.96, "Si": 0.0, "Hf": 0.04, "La": 0.0, "Ba": 0.0}, "lowest_empty_state_shares": {"O": 0.54, "Si": 0.05, "Hf": 0.01, "La": 0.16, "Ba": 0.24}, "threshold_shift_V": -1.87, "largest_force_left_eV_per_angstrom": 1.798, "dopants": {"Ba": {"effective_coordination_number": 5.91, "oxygen_bond_angstrom": 2.786, "share_of_its_oxygens_on_Si": 0.73, "share_of_its_oxygens_on_Hf": 0.36}, "La": {"effective_coordination_number": 4.77, "oxygen_bond_angstrom": 2.358, "share_of_its_oxygens_on_Si": 0.33, "share_of_its_oxygens_on_Hf": 0.72}}, "Si_O_Si_bridges": 42, "oxygens_on_one_Si": 12, "O_O_bonds": 0}, "structure_from_the_learned_potentials": {"cell_angstrom": [10.5, 10.5, 29.0], "elements": "O O O O O Si Si Si Si O Si Si O O O O O O O O Si Si O O Si Si O O O O Si O O Si Si O O Si O O Si Si Si Si O Si O O O O O O Si Si O O O Si O O O O O Si O O O O O Si O O Hf O Hf Hf Hf Hf O O O O O O O O O O O Hf O O O O O O O O O O O O O O Hf Hf Hf O O O O O Hf Hf Hf O O O O O Hf Hf Hf Hf Hf Hf O Hf O Hf Hf O O O O O Hf Hf O O Hf O O O La O Ba La O O O Ba Ba O O O O La O Ba O La", "tags": "011010011110010011100101011000111100001111111011100001110000000000111001221111211121211221222121121212211212212121211212122122221122111121222112111111111111111111", "positions_angstrom": [[1.5, 6.109, 8.347], [8.148, 4.591, 13.117], [2.694, 6.312, 15.022], [9.453, 1.032, 5.02], [1.911, 5.816, 12.546], [4.208, 8.184, 6.025], [9.647, 2.476, 5.815], [6.83, 1.757, 16.58], [3.104, 6.413, 13.488], [3.414, 2.525, 14.492], [7.797, 5.189, 9.101], [3.072, 6.487, 8.214], [7.533, 4.379, 7.717], [5.729, 2.962, 16.462], [8.498, 3.562, 5.402], [2.8, 2.696, 7.339], [2.167, 1.468, 9.624], [4.612, 10.422, 11.031], [5.726, 7.587, 11.283], [9.347, 2.106, 7.378], [7.524, 4.675, 6.13], [1.194, 4.4, 12.115], [7.769, 8.031, 7.459], [2.175, 3.837, 10.935], [6.704, 9.218, 7.489], [0.054, 6.849, 8.718], [1.19, 3.335, 13.358], [3.265, 4.152, 5.255], [8.193, 6.123, 5.746], [9.105, 8.671, 5.219], [2.889, 2.412, 10.781], [4.445, 2.502, 10.391], [9.169, 0.607, 9.544], [8.666, 3.936, 11.785], [9.963, 10.041, 5.532], [0.976, 9.902, 5.012], [5.645, 8.907, 6.304], [2.952, 1.328, 8.204], [10.211, 4.578, 11.542], [2.668, 1.533, 12.118], [5.499, 7.396, 9.681], [5.19, 7.479, 12.833], [8.171, 0.977, 10.83], [2.184, 2.007, 13.621], [9.253, 5.923, 9.152], [2.338, 2.895, 5.783], [8.734, 2.295, 11.636], [3.915, 6.917, 9.59], [5.896, 8.787, 8.907], [3.351, 7.867, 7.378], [0.69, 3.065, 5.651], [9.98, 10.101, 7.154], [4.397, 5.188, 5.893], [5.149, 1.02, 10.011], [6.736, 1.308, 10.08], [1.418, 0.72, 14.154], [5.934, 4.643, 5.69], [2.359, 10.478, 5.627], [3.961, 5.355, 7.462], [3.424, 9.337, 5.205], [2.252, 0.192, 7.26], [2.692, 1.472, 5.033], [4.458, 0.77, 8.468], [8.807, 7.499, 6.352], [10.143, 7.243, 7.215], [4.354, 6.725, 5.278], [0.256, 7.918, 9.884], [7.776, 4.336, 10.453], [6.578, 6.278, 9.247], [9.003, 0.622, 7.935], [7.481, 0.161, 7.506], [3.528, 7.994, 12.978], [3.936, 4.958, 23.559], [5.086, 3.207, 23.984], [7.957, 8.607, 19.891], [5.506, 3.236, 18.667], [0.003, 6.632, 18.358], [0.237, 10.205, 18.676], [10.336, 3.217, 23.988], [1.558, 10.121, 20.318], [4.075, 6.645, 19.995], [1.502, 3.297, 20.281], [2.644, 3.215, 23.934], [9.313, 3.162, 20.117], [5.407, 4.959, 22.17], [9.22, 6.702, 19.903], [9.346, 10.268, 20.164], [5.406, 8.46, 22.167], [10.333, 10.216, 23.983], [4.929, 9.972, 17.793], [7.891, 10.214, 23.933], [7.933, 8.464, 21.976], [5.407, 1.462, 22.165], [8.036, 2.075, 15.572], [2.642, 10.212, 23.93], [6.84, 10.31, 20.351], [1.588, 5.085, 18.235], [2.686, 1.467, 21.975], [0.862, 3.207, 16.542], [2.684, 8.466, 21.971], [4.456, 1.452, 18.284], [5.084, 10.211, 23.98], [5.081, 6.709, 23.982], [9.515, 4.768, 18.223], [5.585, 6.665, 18.428], [1.272, 10.217, 22.457], [3.032, 1.334, 19.837], [7.935, 4.963, 21.978], [10.332, 6.713, 23.984], [6.419, 0.182, 16.351], [7.89, 6.717, 23.933], [0.303, 9.97, 16.551], [6.525, 3.211, 22.458], [8.2, 1.446, 19.894], [1.275, 3.217, 22.459], [3.992, 9.98, 19.67], [6.735, 6.798, 20.219], [7.936, 1.466, 21.977], [6.786, 4.891, 18.438], [7.894, 3.214, 23.935], [2.873, 4.991, 19.845], [3.934, 8.46, 23.556], [9.184, 8.464, 23.561], [8.199, 4.91, 19.867], [6.521, 6.711, 22.459], [9.188, 4.963, 23.562], [2.64, 6.716, 23.926], [3.94, 1.46, 23.559], [1.502, 6.658, 20.321], [0.321, 3.182, 18.621], [6.523, 10.212, 22.458], [0.156, 8.466, 22.171], [6.749, 3.16, 20.349], [7.114, 1.858, 18.192], [1.384, 8.34, 18.326], [4.258, 4.885, 18.08], [9.188, 1.466, 23.562], [2.838, 8.275, 19.813], [0.158, 1.47, 22.171], [2.685, 4.961, 21.973], [1.27, 6.715, 22.455], [9.651, 1.452, 18.192], [3.996, 3.218, 20.042], [0.156, 4.965, 22.169], [10.277, 1.452, 15.657], [3.854, 9.986, 16.085], [2.301, 9.335, 10.827], [2.144, 8.617, 16.096], [3.984, 8.069, 17.896], [1.638, 1.378, 18.44], [6.228, 8.255, 13.721], [5.168, 0.34, 13.927], [7.984, 4.776, 15.737], [6.534, 8.659, 18.319], [9.821, 6.871, 16.479], [4.66, 5.936, 13.177], [6.545, 6.759, 16.589], [8.004, 8.381, 16.352], [8.095, 10.231, 11.812], [8.511, 7.881, 11.51], [9.241, 8.657, 18.295], [2.934, 4.147, 16.231]]}, "structure_after_r2SCAN": {"cell_angstrom": [10.5, 10.5, 29.0], "elements": "O O O O O Si Si Si Si O Si Si O O O O O O O O Si Si O O Si Si O O O O Si O O Si Si O O Si O O Si Si Si Si O Si O O O O O O Si Si O O O Si O O O O O Si O O O O O Si O O Hf O Hf Hf Hf Hf O O O O O O O O O O O Hf O O O O O O O O O O O O O O Hf Hf Hf O O O O O Hf Hf Hf O O O O O Hf Hf Hf Hf Hf Hf O Hf O Hf Hf O O O O O Hf Hf O O Hf O O O La O Ba La O O O Ba Ba O O O O La O Ba O La", "tags": "011010011110010011100101011000111100001111111011100001110000000000111001221111211121211221222121121212211212212121211212122122221122111121222112111111111111111111", "positions_angstrom": [[1.5, 6.109, 8.347], [8.188, 4.577, 12.96], [2.303, 6.049, 14.731], [9.453, 1.032, 5.02], [1.59, 5.854, 12.272], [4.208, 8.184, 6.025], [9.647, 2.476, 5.815], [6.338, 1.172, 16.374], [2.816, 6.312, 13.256], [2.379, 1.909, 14.808], [7.772, 5.161, 9.104], [3.072, 6.487, 8.214], [7.533, 4.379, 7.717], [5.139, 2.228, 16.081], [8.498, 3.562, 5.402], [2.8, 2.696, 7.339], [2.2, 1.525, 9.642], [4.264, 10.27, 10.944], [5.659, 7.61, 11.304], [9.347, 2.106, 7.378], [7.524, 4.675, 6.13], [1.083, 4.352, 11.874], [7.769, 8.031, 7.459], [2.284, 3.842, 10.88], [6.704, 9.218, 7.489], [0.035, 6.814, 8.72], [1.064, 3.38, 13.183], [3.265, 4.152, 5.255], [8.193, 6.123, 5.746], [9.105, 8.671, 5.219], [3.006, 2.415, 10.798], [4.56, 2.386, 10.438], [9.183, 0.617, 9.53], [8.585, 3.749, 11.666], [9.963, 10.041, 5.532], [0.976, 9.902, 5.012], [5.645, 8.907, 6.304], [2.952, 1.328, 8.204], [10.139, 4.256, 11.212], [2.822, 1.65, 12.21], [5.474, 7.408, 9.703], [4.946, 7.406, 12.766], [8.172, 0.718, 10.859], [1.621, 1.854, 13.403], [9.24, 5.867, 9.138], [2.338, 2.895, 5.783], [8.519, 2.109, 11.676], [3.936, 6.853, 9.568], [5.886, 8.771, 8.891], [3.351, 7.867, 7.378], [0.69, 3.065, 5.651], [9.98, 10.101, 7.154], [4.397, 5.188, 5.893], [5.06, 0.808, 10.049], [6.664, 0.846, 10.212], [0.587, 0.66, 13.216], [5.934, 4.643, 5.69], [2.359, 10.478, 5.627], [3.961, 5.355, 7.462], [3.424, 9.337, 5.205], [2.252, 0.192, 7.26], [2.692, 1.472, 5.033], [4.458, 0.77, 8.468], [8.807, 7.499, 6.352], [10.143, 7.243, 7.215], [4.354, 6.725, 5.278], [0.172, 7.851, 9.918], [7.694, 4.182, 10.352], [6.614, 6.3, 9.328], [9.003, 0.622, 7.935], [7.481, 0.161, 7.506], [3.28, 7.914, 12.906], [3.162, 4.396, 23.282], [4.312, 2.645, 23.706], [7.277, 8.017, 19.619], [4.778, 2.681, 18.348], [-0.732, 6.124, 18.132], [-0.468, 9.644, 18.4], [9.562, 2.654, 23.71], [0.806, 9.608, 20.03], [3.336, 6.054, 19.717], [0.753, 2.733, 19.998], [1.87, 2.652, 23.657], [8.568, 2.589, 19.86], [4.633, 4.396, 21.893], [8.449, 6.18, 19.662], [8.616, 9.682, 19.9], [4.632, 7.898, 21.89], [9.559, 9.653, 23.705], [4.347, 9.412, 17.715], [7.117, 9.652, 23.656], [7.159, 7.901, 21.699], [4.633, 0.899, 21.888], [7.506, 1.41, 15.294], [1.867, 9.649, 23.653], [6.072, 9.759, 19.99], [0.855, 4.559, 17.969], [1.911, 0.904, 21.698], [-0.143, 2.804, 16.237], [1.91, 7.903, 21.693], [3.858, 0.863, 18.133], [4.309, 9.648, 23.703], [4.307, 6.146, 23.705], [8.787, 4.258, 18.036], [4.888, 6.064, 18.143], [0.498, 9.654, 22.18], [2.299, 0.807, 19.564], [7.16, 4.4, 21.701], [9.558, 6.15, 23.706], [5.916, -0.414, 16.318], [7.116, 6.154, 23.656], [-0.24, 9.42, 16.229], [5.751, 2.648, 22.181], [7.48, 0.862, 19.653], [0.501, 2.654, 22.182], [3.242, 9.418, 19.469], [5.982, 6.182, 19.956], [7.162, 0.904, 21.7], [6.073, 4.323, 18.13], [7.119, 2.652, 23.658], [2.131, 4.416, 19.589], [3.16, 7.897, 23.279], [8.41, 7.901, 23.284], [7.428, 4.349, 19.618], [5.747, 6.148, 22.181], [8.413, 4.4, 23.285], [1.866, 6.153, 23.649], [3.165, 0.898, 23.281], [0.743, 6.1, 20.049], [-0.472, 2.605, 18.365], [5.748, 9.649, 22.18], [-0.618, 7.903, 21.894], [5.977, 2.628, 20.072], [6.54, 1.486, 17.947], [0.704, 7.779, 18.099], [3.522, 4.313, 17.737], [8.414, 0.903, 23.285], [2.128, 7.699, 19.594], [-0.617, 0.907, 21.894], [1.911, 4.398, 21.696], [0.496, 6.152, 22.178], [8.961, 0.848, 17.93], [3.262, 2.685, 19.74], [-0.618, 4.402, 21.892], [9.757, 0.859, 15.291], [3.295, 9.53, 15.988], [1.651, 9.683, 11.096], [1.652, 8.063, 15.998], [3.324, 7.53, 17.681], [0.963, 0.882, 18.106], [5.936, 8.059, 13.803], [4.481, 0.242, 14.101], [7.588, 4.202, 15.609], [5.875, 7.993, 18.076], [9.201, 6.298, 16.207], [4.366, 5.846, 12.931], [5.85, 6.158, 16.296], [7.241, 7.825, 16.027], [8.389, 9.906, 11.713], [8.485, 7.459, 11.647], [8.589, 8.095, 18.02], [1.924, 3.893, 15.998]]}, "run_times": ["melt and quench of 2 cells with the learned potential PET-MAD, 64 runs (162 atoms): 1,986 to 5,332 s each on 4 vCPUs (AMD EPYC, Intel Xeon).", "r²SCAN relaxation, 128 runs (162 atoms): 138 to 1,000 s each on 16 vCPUs (AMD EPYC, Intel Xeon).", "HSE06 single point, 4 runs (162 atoms): 457 to 751 s each on 16 vCPUs (AMD EPYC)."]}